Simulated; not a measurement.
{"material": "amorphous SiO₂/largely crystalline HfO₂ with an oxide layer of 50% Ga and 50% Li", "family": "dipole layers between amorphous silica and largely crystalline hafnia", "design": {"dopant": "Li", "codopant": "Ga", "share": 50}, "added_cations_1e14_per_cm2": {"Ga": 3.63, "Li": 3.63}, "method": "Learned potentials made this structure. NEP89 quenched the two films, and PET-MAD relaxed them, and then, with every mass set to 25 u, melted the middle of the stack at 5000 K, held it at 3200 K for 4.5 ps, cooled it to 1400 K in 9 ps and then to 100 K, and relaxed it. r²SCAN at 500 eV (PAW, Γ point, dipole correction) then relaxed it for up to 12 steps, towards 0.12 eV/Å. Atoms tagged 0 stayed where the potentials put them, and those tagged 2 moved as one body. The undoped stacks' and crystalline oxides' values were calculated beforehand in the DFT code, with the same PAW files. A threshold shift is the vacuum step of a blank, which is the same stack with a layer of HfO₂, less this stack's.", "check_against_measurements": "This method missed its check: for six elements, differences between mean shifts were 0.32 V off, where 0.25 was allowed and predicting no change gives 0.44. That supports a large change's direction, and not its size. The other quantities are unchecked. No measured shift was compared for Ga. No measured shift was compared for Li.", "limits": "There is no silicon channel, gate metal or fixed charge, and the layer was put at the interface by hand. The potentials have no explicit long-range electrostatics. PET-MAD's energies favour large dipoles more than r²SCAN's do, so it probably exaggerates differences between layers. The slab's free faces can set its gap. The melt's height is fixed by an assumed volume for each oxide, which the added thickness mostly repeats.", "note": "This is one small glass. Its step scatters from glass to glass by 0.6 to 1.2 V, depending on the layer, so only the mean of many is a prediction. A state's shares are as the DFT code divides it among the atoms, and another division would give other shares.", "zero_of_the_shifts": "The blank only adds HfO₂ to HfO₂, which should shift nothing, yet its vacuum step lies 0.26 ± 0.05 V from that of the stack with no layer, for an unknown cause. So the zero of these shifts is unsure by about that much, and those from the blank were mostly more negative than the measured ones.", "threshold_shift_of_all_cells_V": {"mean": -0.603, "standard_error": 0.082, "cells": 127, "mean_from_the_stack_with_no_layer": -0.336}, "r2SCAN": {"vacuum_step_hafnia_less_silica_eV": 0.013, "slab_gap_eV": 3.824, "highest_filled_state_shares": {"O": 0.95, "Si": 0.0, "Hf": 0.05, "Li": 0.0, "Ga": 0.0}, "lowest_empty_state_shares": {"O": 0.57, "Si": 0.06, "Hf": 0.13, "Li": 0.03, "Ga": 0.21}, "threshold_shift_V": -2.398, "largest_force_left_eV_per_angstrom": 0.107, "dopants": {"Ga": {"effective_coordination_number": 4.19, "oxygen_bond_angstrom": 1.897, "share_of_its_oxygens_on_Si": 0.15, "share_of_its_oxygens_on_Hf": 0.77}, "Li": {"effective_coordination_number": 2.88, "oxygen_bond_angstrom": 1.964, "share_of_its_oxygens_on_Si": 0.75, "share_of_its_oxygens_on_Hf": 0.42}}, "Si_O_Si_bridges": 42, "oxygens_on_one_Si": 12, "O_O_bonds": 0}, "structure_from_the_learned_potentials": {"cell_angstrom": [10.5, 10.5, 28.0], "elements": "O Si Si Si O O O Si O O O Si Si O Si O Si Si Si O Si O O Si O O O Si Si O O O O O Si O O Si O O Si O O O O Si O O Si O O O O Si O Si O O O Si Si O O Si O O O O O O O O Hf O O Hf O O O O Hf O O Hf Hf O Hf O O O Hf O Hf O O O O O Hf O Hf O O O Hf O O Hf O O Hf Hf O O Hf O O O O Hf Hf O O O O Hf O Hf O O Hf O O O Hf O O O Hf O Hf O O Hf Li Ga Li O O O O Li O O Ga Ga Li O O Ga", "tags": "1110001111100100011011100101100111000101100000110010101100000111001000012121221112122112221111122121211122121111212222112211112222121122222211211111111111111111", "positions_angstrom": [[3.864, 3.624, 12.313], [7.459, 5.617, 11.64], [6.441, 7.299, 9.161], [1.159, 3.825, 5.948], [6.919, 7.622, 5.963], [6.469, 1.469, 6.185], [10.406, 4.242, 9.898], [9.55, 3.451, 10.986], [10.138, 0.377, 15.721], [2.45, 6.402, 13.884], [9.36, 8.436, 12.075], [8.874, 3.632, 6.273], [10.361, 4.846, 8.448], [4.493, 10.403, 11.055], [3.841, 4.795, 5.752], [1.033, 4.197, 7.534], [7.846, 0.888, 6.862], [8.116, 1.069, 9.962], [4.061, 9.171, 10.071], [4.77, 3.497, 5.352], [0.912, 3.504, 15.459], [1.38, 0.286, 10.768], [7.726, 8.656, 14.393], [8.081, 8.376, 6.847], [1.217, 0.791, 8.184], [8.778, 4.596, 11.875], [1.856, 8.238, 7.365], [5.664, 0.911, 11.521], [0.491, 0.024, 9.42], [8.982, 2.022, 6.567], [10.392, 9.069, 8.817], [9.231, 4.881, 17.91], [5.433, 8.266, 9.939], [8.174, 5.066, 15.177], [2.26, 1.358, 7.082], [3.602, 4.779, 7.351], [3.718, 9.927, 8.575], [9.69, 1.135, 14.397], [2.317, 4.683, 5.159], [8.344, 2.635, 10.281], [4.923, 3.749, 11.148], [7.567, 8.204, 8.407], [1.594, 2.268, 5.933], [10.159, 4.002, 5.322], [4.715, 6.122, 5.43], [6.066, 3.047, 6.236], [7.65, 6.622, 12.881], [7.122, 0.348, 11.012], [0.318, 7.854, 7.841], [0.245, 6.421, 8.614], [2.966, 8.361, 10.881], [8.157, 9.908, 6.306], [0.184, 2.588, 11.737], [4.162, 3.597, 8.293], [9.58, 0.431, 10.111], [8.763, 7.807, 13.366], [7.372, 3.883, 5.711], [3.384, 2.216, 7.894], [7.768, 0.681, 8.448], [3.17, 9.232, 7.199], [5.41, 7.195, 6.44], [6.106, 4.747, 11.669], [7.349, 6.39, 10.186], [0.98, 1.186, 12.112], [5.585, 6.609, 7.955], [2.811, 0.039, 6.305], [4.157, 4.205, 9.783], [9.612, 7.793, 6.72], [8.996, 4.578, 7.596], [4.389, 8.449, 6.508], [5.712, 3.369, 7.808], [5.563, 2.318, 10.723], [4.15, 0.021, 22.412], [5.488, 6.16, 15.377], [5.622, 0.022, 21.027], [5.529, 1.631, 17.344], [2.857, 8.778, 22.784], [8.142, 7.02, 20.833], [7.482, 7.214, 16.919], [6.889, 8.884, 19.211], [3.888, 2.335, 13.861], [8.146, 3.521, 20.834], [10.27, 2.699, 14.567], [4.15, 3.522, 22.415], [6.734, 5.274, 21.319], [3.978, 2.093, 18.524], [3.568, 5.342, 15.282], [5.617, 7.022, 21.025], [0.051, 1.771, 22.835], [0.05, 8.773, 22.838], [0.29, 0.84, 17.529], [4.479, 7.085, 18.383], [2.447, 3.474, 18.498], [9.781, 9.847, 18.314], [2.975, 7.075, 16.3], [2.897, 0.022, 20.826], [5.298, 8.77, 22.84], [7.124, 0.353, 16.81], [9.402, 3.521, 22.415], [2.071, 8.787, 19.127], [1.484, 5.276, 21.313], [5.453, 9.285, 15.186], [1.551, 1.604, 19.154], [2.376, 3.548, 14.739], [1.487, 1.773, 21.312], [0.366, 7.025, 21.022], [0.585, 7.279, 16.947], [6.737, 1.772, 21.32], [6.744, 1.719, 19.135], [2.13, 0.041, 17.009], [1.476, 7.692, 15.067], [2.468, 6.994, 18.311], [5.622, 3.522, 21.028], [6.778, 5.19, 19.215], [1.486, 8.774, 21.311], [0.371, 0.023, 21.021], [0.048, 5.273, 22.838], [5.295, 5.273, 22.841], [2.574, 9.28, 14.601], [8.011, 3.548, 18.642], [9.4, 7.022, 22.415], [8.148, 0.016, 20.834], [4.645, 10.178, 17.66], [2.386, 1.3, 12.888], [9.176, 1.9, 18.306], [8.024, 0.032, 18.667], [2.895, 3.524, 20.831], [9.405, 0.019, 22.414], [8.108, 5.274, 22.788], [8.111, 1.774, 22.79], [3.072, 0.075, 18.769], [2.855, 5.278, 22.784], [4.403, 1.306, 15.614], [1.727, 5.276, 19.154], [6.735, 8.772, 21.318], [2.89, 7.031, 20.829], [0.369, 3.524, 21.022], [2.858, 1.775, 22.783], [4.147, 7.024, 22.413], [5.298, 1.772, 22.841], [6.361, 7.044, 18.631], [5.003, 3.83, 14.756], [8.108, 8.771, 22.791], [9.432, 6.15, 16.442], [3.032, 9.832, 12.578], [6.519, 4.515, 15.529], [9.034, 8.753, 10.383], [3.328, 4.573, 17.123], [9.911, 7.299, 14.456], [8.084, 1.126, 14.195], [5.419, 1.14, 13.091], [9.409, 4.501, 13.949], [0.37, 5.009, 15.476], [1.092, 2.856, 16.948], [6.418, 7.712, 15.432], [7.003, 10.387, 14.971], [2.624, 6.95, 12.008], [6.643, 3.383, 17.034], [10.42, 0.471, 13.101], [3.746, 10.026, 15.856]]}, "structure_after_r2SCAN": {"cell_angstrom": [10.5, 10.5, 28.0], "elements": "O Si Si Si O O O Si O O O Si Si O Si O Si Si Si O Si O O Si O O O Si Si O O O O O Si O O Si O O Si O O O O Si O O Si O O O O Si O Si O O O Si Si O O Si O O O O O O O O Hf O O Hf O O O O Hf O O Hf Hf O Hf O O O Hf O Hf O O O O O Hf O Hf O O O Hf O O Hf O O Hf Hf O O Hf O O O O Hf Hf O O O O Hf O Hf O O Hf O O O Hf O O O Hf O Hf O O Hf Li Ga Li O O O O Li O O Ga Ga Li O O Ga", "tags": "1110001111100100011011100101100111000101100000110010101100000111001000012121221112122112221111122121211122121111212222112211112222121122222211211111111111111111", "positions_angstrom": [[3.658, 3.533, 12.2], [7.314, 5.574, 11.614], [6.424, 7.298, 9.158], [1.159, 3.825, 5.948], [6.919, 7.622, 5.963], [6.469, 1.469, 6.185], [10.344, 4.285, 9.91], [9.471, 3.471, 10.971], [9.752, 0.319, 15.531], [2.108, 6.346, 13.752], [9.09, 8.426, 11.986], [8.874, 3.632, 6.273], [10.361, 4.846, 8.448], [4.441, 10.379, 11.053], [3.841, 4.795, 5.752], [1.033, 4.197, 7.534], [7.846, 0.888, 6.862], [8.069, 1.071, 9.97], [4.041, 9.155, 10.06], [4.77, 3.497, 5.352], [0.568, 3.463, 15.294], [1.311, 0.248, 10.763], [7.356, 8.704, 14.222], [8.081, 8.376, 6.847], [1.217, 0.791, 8.184], [8.651, 4.585, 11.856], [1.856, 8.238, 7.365], [5.593, 0.892, 11.544], [0.456, 0.026, 9.401], [8.982, 2.022, 6.567], [10.392, 9.069, 8.817], [8.816, 4.817, 17.778], [5.428, 8.274, 9.933], [7.828, 5.017, 15.053], [2.26, 1.358, 7.082], [3.602, 4.779, 7.351], [3.718, 9.927, 8.575], [9.345, 1.106, 14.221], [2.317, 4.683, 5.159], [8.29, 2.643, 10.24], [4.806, 3.708, 11.142], [7.567, 8.204, 8.407], [1.594, 2.268, 5.933], [10.159, 4.002, 5.322], [4.715, 6.122, 5.43], [6.066, 3.047, 6.236], [7.399, 6.615, 12.817], [7.064, 0.365, 11.018], [0.318, 7.854, 7.841], [0.245, 6.421, 8.614], [2.915, 8.332, 10.81], [8.157, 9.908, 6.306], [0.115, 2.588, 11.671], [4.162, 3.597, 8.293], [9.538, 0.433, 10.081], [8.449, 7.844, 13.282], [7.372, 3.883, 5.711], [3.384, 2.216, 7.894], [7.768, 0.681, 8.448], [3.17, 9.232, 7.199], [5.41, 7.195, 6.44], [5.966, 4.704, 11.686], [7.261, 6.305, 10.139], [0.786, 1.138, 12.076], [5.585, 6.609, 7.955], [2.811, 0.039, 6.305], [4.12, 4.216, 9.761], [9.612, 7.793, 6.72], [8.996, 4.578, 7.596], [4.389, 8.449, 6.508], [5.712, 3.369, 7.808], [5.481, 2.291, 10.736], [3.646, -0.07, 22.211], [5.137, 6.16, 15.229], [5.118, -0.069, 20.826], [5.103, 1.589, 17.195], [2.353, 8.687, 22.583], [7.638, 6.929, 20.631], [7.108, 7.165, 16.757], [6.417, 8.808, 19.012], [3.589, 2.306, 13.8], [7.641, 3.43, 20.633], [9.944, 2.66, 14.379], [3.646, 3.43, 22.213], [6.23, 5.183, 21.117], [3.528, 2.0, 18.36], [3.218, 5.322, 15.18], [5.113, 6.931, 20.824], [-0.453, 1.68, 22.634], [-0.454, 8.681, 22.636], [-0.158, 0.747, 17.361], [4.048, 7.005, 18.217], [2.008, 3.388, 18.335], [9.301, 9.743, 18.08], [2.594, 7.022, 16.171], [2.392, -0.069, 20.625], [4.794, 8.679, 22.639], [6.681, 0.329, 16.579], [8.898, 3.43, 22.214], [1.61, 8.711, 18.944], [0.979, 5.184, 21.112], [5.046, 9.249, 14.98], [1.088, 1.508, 18.961], [2.039, 3.516, 14.578], [0.983, 1.682, 21.11], [-0.138, 6.933, 20.821], [0.221, 7.18, 16.845], [6.233, 1.68, 21.119], [6.279, 1.632, 18.946], [1.696, -0.06, 16.83], [1.115, 7.625, 14.94], [2.019, 6.906, 18.183], [5.118, 3.431, 20.826], [6.315, 5.092, 19.015], [0.982, 8.683, 21.109], [-0.133, -0.068, 20.82], [-0.456, 5.182, 22.636], [4.791, 5.182, 22.639], [2.213, 9.194, 14.426], [7.589, 3.471, 18.471], [8.896, 6.931, 22.213], [7.644, -0.076, 20.633], [4.228, 10.099, 17.494], [2.152, 1.19, 12.908], [8.73, 1.806, 18.137], [7.554, -0.061, 18.458], [2.39, 3.433, 20.629], [8.901, -0.072, 22.212], [7.604, 5.183, 22.587], [7.607, 1.683, 22.588], [2.634, -0.006, 18.587], [2.35, 5.186, 22.583], [3.978, 1.232, 15.479], [1.255, 5.179, 18.971], [6.231, 8.681, 21.116], [2.386, 6.94, 20.627], [-0.135, 3.433, 20.821], [2.354, 1.683, 22.582], [3.643, 6.932, 22.212], [4.794, 1.68, 22.639], [5.925, 6.957, 18.452], [4.658, 3.808, 14.666], [7.604, 8.68, 22.589], [9.048, 6.105, 16.34], [2.797, 9.742, 12.508], [6.168, 4.518, 15.415], [8.95, 8.783, 10.294], [2.92, 4.493, 16.982], [9.546, 7.323, 14.398], [7.758, 1.13, 13.988], [5.275, 1.092, 13.115], [9.092, 4.443, 13.891], [0.002, 4.963, 15.319], [0.698, 2.772, 16.76], [6.067, 7.735, 15.279], [6.545, 10.45, 14.701], [2.491, 6.9, 11.933], [6.253, 3.31, 16.86], [10.114, 0.451, 12.934], [3.347, 9.936, 15.716]]}, "run_times": ["melt and quench of 2 cells with the learned potential PET-MAD, 64 runs (160 atoms): 3,092 to 6,317 s each on 4 vCPUs (AMD EPYC, Intel Xeon).", "r²SCAN relaxation, 128 runs (160 atoms): 94 to 675 s each on 16 vCPUs (AMD EPYC, Intel Xeon).", "HSE06 single point, 4 runs (160 atoms): 408 to 799 s each on 16 vCPUs (AMD EPYC, Intel Xeon)."]}